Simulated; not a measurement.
{"formula": "HfS3", "space_group": "Cmcm", "property": "point defect", "of": {"defect": "Se on S's site", "site": ["S", "8g", 0.2042, 0.9111, 0.25]}, "method": {"name": "r²SCAN+rVV10 supercell at one k-point, searched from several starting structures in PBEsol, corrected for its size, and set against HSE06's band edges", "program": "VASP 6.6.1, with our DFT code for the band edges and the permittivity, and pydefect 0.10.1 for the correction"}, "notes": ["Charges from +2 to −2 were calculated, in a supercell of 48 atoms whose images lie 10.1 Å apart. There, at one mean-value k-point, away from Γ, VASP relaxed 16 defect structures with PBEsol, and then, with r²SCAN+rVV10, the best at each charge that the defect held. A relaxation stops, often at its first step in the second functional, once it is predicted to gain under 4 meV more in the first or 8 meV in the second, and that gain is counted. One that runs out of steps may have up to 50 meV left. The size correction (after Kumagai and Oba) uses a static permittivity of 5.5 to 14.3 by axis. Of two sites it is on the one that is lowest at a charge of 0, by 0.23 eV in PBEsol. Its other charges were started only there, and on another site its levels may differ.", "The remaining notes are on the crystal's structure and ground state.", "The gap in r²SCAN+rVV10 is typically 20 to 30% too narrow, by our tests."], "caution": "Some of these results are doubtful; see the notes after them.", "values": {"host_band_gap_eV": 1.79, "stable_charges": [0, -2], "transition_levels": [{"charges": "0/-2", "above_valence_band_eV": 1.67, "below_conduction_band_eV": 0.12}], "formation_energy_with_fermi_level_at_valence_band_top_eV": {"0": 0.14, "-1": 1.93, "-2": 3.48}, "formation_energy_with_fermi_level_in_mid_gap_eV": 0.14, "growth_for_these_energies": {"favours_the_defect": "most", "chemical_potentials_from_elements_at_0_K_eV": {"Se": 0.0, "S": -0.12}, "in_equilibrium_with": ["elemental Se", "solid HfS₂ from the Materials Project"]}, "capture_of_a_carrier": {"charge_before": -2, "captures": "hole", "zero_phonon_line_eV": 1.55, "relaxation_energy_eV": 0.48, "mean_phonon_energy_meV": 28, "huang_rhys_factor": 17.2, "classical_barrier_to_nonradiative_capture_eV": 0.58, "emission_peak_if_radiative_eV": 1.06, "emission_width_at_300_K_eV": 0.39}}, "structure": {"cell": {"a": 5.1, "b": 18.193, "c": 3.596}, "sites": [["Hf", "4c", 0, 0.1742, 0.25], ["S", "4c", 0, 0.7239, 0.25], ["S", "8g", 0.2042, 0.9111, 0.25]], "relaxed_in": "r²SCAN+rVV10", "starting_structure": "a calculated one from the Alexandria database"}, "ground_state": {"method": "r²SCAN+rVV10", "program": "our DFT code", "energy_above_hull_meV_per_atom": 8, "magnetic_order": "none"}, "notes_on_the_results": {"notes": ["Aligned by the mean electrostatic potential, HSE06's valence-band top lies 0.35 eV below r²SCAN+rVV10's, and its conduction-band bottom 0.20 eV above r²SCAN+rVV10's, whose gap is 1.25 eV with the supercell's settings. These values leave out spin–orbit coupling, which hardly changes the ground state's gap. Unless it is said below, a deep level stays put while those edges move, so its depth changes by that edge's shift.", "The level (0/−2) takes more than one electron at once (negative U), and there the charge −1 lies 0.12 eV higher.", "At a charge of 0, it has 1 S at 2.23 Å, where S had 1 S at 2.08 Å. At a charge of −2, it has 2 S at 2.44 to 2.61 Å and 2 Hf at 2.73 Å, where S had 1 S at 2.08 Å and 2 Hf at 2.59 Å, and lies 0.3 Å off the site.", "At a charge of −2 the defect can capture a hole from the valence-band top, which frees 1.55 eV. The atoms then move, by 2.4 amu^½ Å in mass-weighted distance, and give 0.48 eV to phonons, so the emission peaks at 1.06 eV. Of that relaxation, 0.05 eV is the correction for the cell's size, mostly for the ions' polarisation beyond it. The motion and its forces are only those within the cell. By the forces that set off that motion, the phonons' mean energy is 28 meV, and so the Huang–Rhys factor is 17. That makes the band 0.27 eV wide at half its height in the cold, and 0.39 eV at 300 K. The two states' parabolas cross 0.58 eV up, which is the classical barrier to capture without light. Any error in HSE06's gap passes into these energies. This capture is at the level (−1/−2), 1.55 eV above the valence-band top and 0.24 eV below the conduction-band bottom. That isn't among the levels above, since the state at a charge of −1 misses being stable by 0.12 eV where it comes nearest. In that state, with one unpaired electron and 61% of the atoms' spin on three S, it has 2 S at 2.40 to 2.70 Å and 2 Hf at 2.71 Å, where S had 1 S at 2.08 Å and 2 Hf at 2.59 Å. Stiff modes rule the phonons' mean energy, so the Huang–Rhys factor is a lower bound. In our tests in GaN, this method's emission peaks were 0.15 to 0.9 eV too low.", "That near the conduction-band bottom, and at so high a charge, (0/−2) may not lie in the gap at all, given the error of the correction for the cell's size.", "With the Fermi level less than 0.05 eV below the conduction-band bottom its energy is below zero, so it would form until it had pushed the Fermi level back.", "The level (0/−2) lies inside r²SCAN's own conduction band, and would leave the gap if it moved with that edge to HSE06's. An electron that might trap itself beside it wasn't sought. Only the nearest neighbours are listed, so longer bonds may be left out.", "The remaining notes are on the crystal's structure and ground state.", "The crystal lies 8 meV per atom above another structure of this formula, one from the Materials Project in space group P2_1/m."], "on_the_method": {"known_error": "This sort of defect wasn't checked systematically, but donors' levels deeper than 0.1 eV were 0.4 eV from measured ones on average, and anion vacancies' 0.6 eV; formation energies were 0.5 eV off for Schottky and Frenkel pairs, nearly all in halides, and a like calculation of neutral oxygen vacancies was 0.8 eV off."}}, "run_times": {"this_property": ["Our DFT code, r²SCAN single point, 2 runs (8 atoms): 8 s (60 k-points) and 10 s (224 k-points) on 4 vCPUs (AMD EPYC).", "Our DFT code, r²SCAN single point with band energies, 2 runs (8 atoms, 60 k-points): 6 s (bands at 4 k-points) and 10 s (bands at 68 k-points) on 4 vCPUs (AMD EPYC).", "Our DFT code, HSE06 single point with band energies (8 atoms, 96 k-points, bands at 1 k-point): 47 s on 16 vCPUs (AMD EPYC).", "Our DFT code, r²SCAN single point with band energies (8 atoms, 140 k-points, bands at 4 k-points): 5 s on 4 vCPUs (AMD EPYC).", "Our DFT code, r²SCAN DFPT Γ-point phonons, permittivity and Born charges with their ground state (8 atoms, 140 k-points, 480-point k-mesh for the density and further k-points of its own for the field's response): 55 s on 16 vCPUs (AMD EPYC).", "pydefect, finite-size charge corrections, 16 runs: 2 to 3 s each on 4 vCPUs (AMD EPYC), summing to 46 s.", "Its runs, timed or not, include those on the perfect crystal, and any on an element, but not those behind its hull of competing phases."]}}